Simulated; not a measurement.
{"material": "amorphous Ta₅₁Ti₂₈Al₁₆Nb₅ oxide", "nominal_atomic_percent": {"Al": 5.0, "Nb": 1.56, "O": 68.75, "Ta": 15.94, "Ti": 8.75}, "how_its_cells_were_made": "The learned potential PET-MAD-S 1.6 cooled 6 melts of about 98 atoms (starting temperature 3900 to 4400 K) at 87 to 97 K/ps, with its pressure corrected to DFT's, to 45% of their starting temperature, and then to 300 K in a few ps. VASP, in r²SCAN+rVV10 without spin, then relaxed each glass's atoms and volume at 0 K. Springs kept the hot anions from pairing. So fast a quench leaves more disorder than a real glass has, and the composition may really crystallise or unmix.", "cell": "Number 6 of 6. One cell's values scatter about the glass's.", "atoms_in_the_cell": {"Al": 5, "Nb": 1, "O": 68, "Ta": 16, "Ti": 9}, "structure": {"method": "A learned potential's quench, last relaxed in r²SCAN+rVV10 by our DFT code.", "cubic_cell_side_angstrom": 10.645, "positions_angstrom": {"Al": [[4.7, 9.52, 3.48], [9.41, 3.88, 2.35], [1.41, 5.11, 3.6], [6.11, 0.3, 5.82], [0.86, 7.79, 8.53]], "Nb": [[3.84, 2.51, 7.7]], "O": [[1.48, 0.92, 8.41], [6.95, 6.3, 4.22], [3.68, 1.93, 4.09], [7.53, 1.81, 9.3], [0.06, 1.36, 10.45], [6.9, 5.48, 8.1], [0.67, 7.81, 2.71], [7.45, 7.8, 6.89], [3.55, 8.25, 3.09], [2.69, 7.82, 0.86], [5.87, 1.97, 0.75], [10.56, 3.42, 6.18], [2.7, 10.31, 0.14], [0.05, 1.26, 4.96], [3.92, 4.07, 5.67], [6.36, 8.97, 3.36], [6.46, 4.07, 5.73], [10.4, 7.43, 7.21], [4.31, 4.1, 8.49], [9.9, 10.45, 7.09], [6.33, 4.53, 0.11], [8.61, 8.14, 2.01], [0.37, 9.89, 1.13], [1.28, 5.65, 5.26], [8.23, 9.51, 8.77], [4.04, 1.41, 9.13], [4.63, 10.58, 2.1], [9.86, 6.92, 0.3], [5.07, 6.47, 6.19], [3.26, 5.78, 3.8], [7.16, 7.66, 10.0], [5.67, 3.98, 3.12], [4.59, 6.6, 9.39], [4.64, 9.05, 7.71], [3.13, 2.14, 1.09], [4.67, 10.0, 5.22], [8.25, 1.77, 6.43], [9.31, 8.21, 4.76], [0.47, 1.48, 2.53], [8.81, 0.19, 3.16], [1.68, 6.65, 9.53], [10.31, 5.23, 3.2], [2.77, 7.9, 5.76], [0.13, 3.73, 1.02], [8.61, 2.4, 1.37], [2.44, 5.61, 7.43], [1.79, 5.58, 1.92], [8.84, 3.03, 3.82], [2.12, 0.34, 5.89], [2.11, 2.69, 6.92], [10.59, 4.87, 8.42], [9.92, 2.17, 8.27], [6.53, 1.48, 4.45], [1.97, 9.12, 8.17], [2.21, 10.4, 3.23], [8.27, 5.23, 1.92], [7.75, 10.05, 5.38], [8.85, 5.55, 6.03], [1.82, 3.8, 9.85], [6.57, 0.05, 7.53], [3.58, 4.95, 0.59], [8.75, 4.03, 10.02], [1.81, 3.4, 3.21], [8.48, 10.25, 0.57], [10.54, 8.91, 9.54], [5.42, 6.57, 1.74], [5.04, 1.77, 6.44], [5.57, 10.06, 10.11]], "Ta": [[10.56, 5.21, 6.57], [4.49, 0.76, 0.47], [5.2, 2.96, 4.64], [10.41, 3.43, 9.66], [1.16, 10.43, 9.81], [3.55, 6.62, 2.02], [3.07, 5.45, 9.32], [8.79, 8.53, 10.54], [9.74, 0.79, 1.49], [3.35, 5.89, 5.78], [9.02, 8.73, 6.52], [2.14, 3.71, 1.19], [6.91, 5.82, 6.16], [3.18, 9.44, 6.6], [0.5, 1.6, 6.83], [1.82, 1.37, 3.96]], "Ti": [[6.21, 9.24, 8.7], [6.29, 5.96, 9.68], [8.28, 0.82, 8.0], [6.62, 5.5, 2.66], [8.05, 9.16, 3.65], [9.89, 6.76, 2.1], [1.83, 8.99, 2.0], [8.54, 1.53, 4.63], [7.28, 2.93, 0.06]]}}, "density": {"method": "The volume that VASP's r²SCAN+rVV10 gave after the learned potential's quench.", "known_error": "It was 4% from the measured density (root mean square) in 45 oxide glasses and dense films.", "g_per_cm3": 6.39}, "thermal_conductivity": {"method": "Calculated by the harmonic theory of Allen and Feldman, in r²SCAN+rVV10 without spin, by our plane-wave PAW DFT code. That relaxed the cell's atoms again at its volume, to 0.003 eV/Å, and found its force constants by perturbation theory, at 500 eV and Γ. They were interpolated to 4×4×4 wavevectors, with the long-ranged forces of the Born charges. A mode's diffusivity sums its couplings to the others by the heat flux, and we gave that sum's delta function a Gaussian's standard deviation of 1.2 meV, which is four spacings of the lower half of the modes. The modes have Bose–Einstein statistics, and the structure is frozen at every temperature. Anharmonicity, the long free paths of sound waves, any electrons' heat and a film's interfaces are left out.", "known_error": "It usually reads low, and it failed its check on films. For about 55 bulk oxide glasses at room temperature, it gave a median 0.8 of the measured value, and 0.65 to 1.1 for eight in ten. About a quarter of those were measured as diffusivities, which we multiplied by our own heat capacities. For 19 oxide and nitride films the median was 0.8 too, but that range was 0.5 to 1.6, and it predicted the changes between one laboratory's films no better than assuming none. In–Zn and In–Ga–Zn oxides read 0.45 to 0.75, and no oxide of Hf or Zr could be checked. Other temperatures are nearly unchecked, and the cold values can be much lower still, as Si₃N₄'s was at 100 K.", "cautions": ["Some of these results are doubtful; see the notes after them."], "at_300_k_w_per_m_k": 0.864, "along_x_y_and_z_at_300_k_w_per_m_k": [0.882, 0.862, 0.848], "by_temperature_w_per_m_k": {"100 K": 0.418, "150 K": 0.583, "200 K": 0.706, "250 K": 0.797, "300 K": 0.864, "400 K": 0.953, "500 K": 1.0, "600 K": 1.04}, "notes_on_the_results": {"cautions": ["In this cell, some interpolated modes away from Γ are imaginary, and are left out."]}}, "dielectric_response": {"method": "Perturbation theory in r²SCAN+rVV10 by our DFT code, on a shifted 2×2×2 mesh, with the ions' part from the harmonic modes at Γ. One soft mode can dominate that part in a cell.", "known_error": "These weren't themselves checked against measurements. In 356 oxide cells both constants were a median 2% above those of a method in VASP, whose static constant erred by about 25% against measured oxides. That one was 1.6 to 1.8 times too high for five of nine films with much La or Zr, and only 0.4 to 0.6 of the four highest measured constants, those of Nb₂O₅, SrTa₂O₆, LaLuO₃ and a bismuth borate.", "electronic_dielectric_constant": 4.6, "static_dielectric_constant": 21.1, "mean_born_charges_e": {"Al": 3.36, "Nb": 4.97, "O": -2.46, "Ta": 6.3, "Ti": 4.98}}, "run_times": ["r²SCAN+rVV10 relaxation, perturbation theory with a field and Allen–Feldman sums in our DFT code (99 atoms): 501 s on 16 vCPUs (AMD EPYC)."]}